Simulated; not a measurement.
{"formula": "Ba2GaBiP", "space_group": "P2_1/m", "property": "surface energy and work function", "of": {"face": "(0 0 1)", "termination": "Ba, with Bi at 0.96 Å beneath it as cut"}, "method": {"name": "r²SCAN+rVV10 on a slab", "program": "dft", "known_error": "In our r²SCAN tests, work functions were 0.2 eV too low on average and up to 0.7 (37 faces of 16 crystals), and five elements' mean surface energies within 21% of measurement; compounds' are untested."}, "notes": ["The surface stress is rough: in our test on one face of a metal, it went from 0.8 to 1.9 N/m with the mesh and the thickness.", "The cut breaks 11.3 Ba–Bi (3.80 Å) bonds per nm², for the two new faces together.", "The slab is bare and stoichiometric. A learned potential (PET-OMat) chose its cut and starting positions, from which r²SCAN+rVV10 relaxed it. A reconstruction may have been missed, and no other thickness was tried.", "The values leave out spin–orbit coupling."], "structure": {"cell": {"a": 7.647, "b": 4.647, "c": 10.226, "beta": 107.79}, "sites": [["Ba", "2e", 0.2127, 0.25, 0.395], ["Ba", "2e", 0.2436, 0.25, 0.9801], ["Ga", "2e", 0.5223, 0.25, 0.7229], ["Bi", "2e", 0.6864, 0.25, 0.2963], ["P", "2e", 0.83, 0.25, 0.8309]], "relaxed_in": "r²SCAN+rVV10", "starting_structure": "a calculated one from the Alexandria database", "slab": {"atoms": 20, "thickness_A": 19.5, "surface_cell": {"a": 4.65, "b": 7.65, "gamma": 90.0}}}, "values": {"surface_energy_J_per_m2": 0.52, "work_function_eV": 1.94, "tensile_surface_stress_averaged_over_directions_N_per_m": 0.3, "outer_atoms_move_out_from_slab_middle_A": {"Ba": -0.17}}, "ground_state": {"method": "r²SCAN+rVV10", "program": "dft", "energy_above_hull_meV_per_atom": 49, "magnetic_order": "none"}, "run_times": {"this_property": ["The learned potential PET-OMat, first guess at the structure, which DFT may not use (10 atoms): 7 s on 4 vCPUs (Intel Xeon).", "The learned potential PET-OMat, screening and relaxations of candidate slabs, 3 runs (at most 112 atoms): from 34 s (1 face) to 3.3 min (14 faces) on 16 vCPUs (AMD EPYC), summing to 4.7 min.", "r²SCAN+rVV10 relaxation in a fixed cell, 3 runs (20 atoms, cell with vacuum): from 41 s (40 k-points, 7 steps) to 43 s (32 k-points, 7 steps) on 16 vCPUs (AMD EPYC), summing to 2.1 min.", "r²SCAN+rVV10 single point, 6 runs: from 21 s (10 atoms, 648 k-points) to 57 s (20 atoms, 96 k-points, cell with vacuum) on 16 vCPUs, summing to 3.2 min.", "Together these used 2.7 vCPU-hours.", "These runs were for 3 cuts of its faces together."]}}